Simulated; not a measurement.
{"formula": "AgZn2GaS4", "space_group": "I-42m", "property": "effective masses", "method": {"name": "r²SCAN without spin–orbit coupling or phonons, as the bare bands' conductivity masses, averaged over each edge's carriers at 300 K", "program": "The DFT code and BoltzTraP2 26.3.1", "known_error": "In our tests against HSE06 with spin–orbit coupling, r²SCAN's mean masses were 8% off for the electrons of 12 semiconductors and 13% off for the holes of nine, which were mostly too light."}, "notes": ["A carrier's mass is the harmonic mean over directions.", "The distance to the next band is the least at one k-point, among the states within 0.1 eV of the edge.", "The remaining notes are on the crystal's structure and ground state.", "r²SCAN puts Cu's and Ag's filled d levels too high, so such a compound's gap is typically 0.6 to 1.1 eV too narrow, and can close."], "structure": {"cell": {"a": 5.553, "c": 10.636}, "sites": [["Ag", "2a", 0, 0, 0], ["Zn", "4d", 0, 0.5, 0.25], ["Ga", "2b", 0, 0, 0.5], ["S", "8i", 0.2313, 0.2313, 0.3702]], "relaxed_in": "r²SCAN", "starting_structure": "a calculated one, made by putting other elements into a structure from the Materials Project or the Crystallography Open Database and relaxing it with the learned potential PET-OMat"}, "values": {"electron_mass_mₑ": 0.2, "electron_masses_by_direction_mₑ": {"in the ab plane": 0.2, "along c": 0.2}, "electron_density_of_states_mass_mₑ": 0.19, "effective_density_of_conduction_states_at_300_K_per_cm3": 2.1e+18, "conduction_bottom_at": "Γ", "distance_to_the_next_conduction_band_eV": 1.36, "hole_mass_mₑ": 1.1, "hole_masses_by_direction_mₑ": {"in the ab plane": 1.1, "along c": 1.1}, "hole_density_of_states_mass_mₑ": 1.8, "effective_density_of_valence_states_at_300_K_per_cm3": 6.2e+19, "valence_top_at": "Γ", "distance_to_the_next_valence_band_eV": 0.0}, "ground_state": {"method": "r²SCAN", "program": "dft", "energy_above_hull_meV_per_atom": 10, "magnetic_order": "none"}, "run_times": {"this_property": ["r²SCAN single point with band energies, 2 runs (8 atoms, 75 k-points): 14 s (bands at 75 k-points) and 21 s (bands at 46 k-points) on 4 vCPUs.", "r²SCAN single point with band energies, 4 runs (8 atoms, 75 k-points): from 6 s (bands at 199 k-points) to 13 s (bands at 251 k-points) on 16 vCPUs (AMD EPYC), summing to 40 s.", "BoltzTraP2, band interpolation and Boltzmann transport (8 atoms, 4 bands, 551 irreducible k-points): 20 s on 4 vCPUs (Intel Xeon).", "Together these used 14 vCPU-minutes."]}}